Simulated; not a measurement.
{"formula": "CdSnO3", "space_group": "R-3", "property": "band gap", "method": {"name": "HSE06, without phonons or spin–orbit coupling, but for the values that name the coupling", "program": "dft", "known_error": "In our tests on 31 oxides and halides of Zn, Cd, Ga, In, Ge, Sn or Sb, HSE06's gap was nearly always narrower than the measured one, by 0.55 eV on average."}, "notes": ["HSE06's band edges were sought on its k-mesh, at points where the ground state's bands lie at or near their edges, and where its own levels pointed to a narrower gap. So a place that symmetry doesn't fix is usually taken from those bands, and is only rough.", "The change that spin–orbit coupling makes to the gap is from HSE06 made self-consistent with it.", "Coordinates of k are in the reciprocal axes of the conventional cell."], "values": {"band_gap_eV": 2.79, "gap_type": "indirect", "valence_top_at": "near k = (0.22, −0.06, 0.43)", "conduction_bottom_at": "Γ", "least_direct_gap_eV": 2.87, "least_direct_gap_at": "Γ", "band_gap_with_spin_orbit_eV": 2.79, "least_direct_gap_with_spin_orbit_eV": 2.87}, "measured": ["Measured: band gap 3.07 eV (ilmenite)."], "structure": {"cell": {"a": 5.476, "c": 15.021}, "sites": [["Cd", "6c", 0, 0, 0.1343], ["Sn", "6c", 0, 0, 0.3458], ["O", "18f", 0.0202, 0.3847, 0.9235]], "relaxed_in": "r²SCAN", "starting_structure": "a calculated one from the Materials Project"}, "ground_state": {"method": "r²SCAN", "program": "dft", "energy_above_hull_meV_per_atom": 1, "band_gap_eV": 1.8, "band_gap_with_spin_orbit_eV": 1.8, "magnetic_order": "none"}, "run_times": {"this_property": ["HSE06 single point with band energies, 2 runs (10 atoms): 9 s (3×3×3 k-mesh, bands at 1 k-point) and 16 s (81 k-points, bands at 5 k-points) on 16 vCPUs (Intel Xeon).", "HSE06+SOC single point with band energies (10 atoms, 3×3×3 k-mesh, bands at 1 k-point): 30 s on 16 vCPUs (AMD EPYC).", "Together these used 15 vCPU-minutes."]}}